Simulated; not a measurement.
{"formula": "MgZnV4O10", "space_group": "Amm2", "property": "band gap", "method": {"name": "HSE06, without phonons or spin–orbit coupling", "program": "dft", "known_error": "In our tests on seven magnetic oxides of Ti or V, HSE06's gap was 0.9 to 2.2 eV wider than the measured one."}, "notes": ["HSE06's band edges were sought on its k-mesh, at points where the ground state's bands lie at or near their edges, and where its own levels pointed to a narrower gap. So a place that symmetry doesn't fix is usually taken from those bands, and is only rough.", "Excitations within a partly filled d shell can absorb light far below this gap.", "Coordinates of k are in the reciprocal axes of the conventional cell.", "The remaining notes are on the crystal's structure and ground state.", "r²SCAN+U can choose the wrong magnetic order, or give one to a crystal that really has none.", "A U can give moments to a compound with one d electron that really has none, as it does the metal SrVO₃, and VO₂, whose ions really pair."], "caution": "The crystal's structure or ground state is in some doubt; see the notes after the results.", "values": {"band_gap_eV": 3.57, "gap_type": "indirect", "valence_top_at": "near k = (0, 0.49, 0)", "conduction_bottom_at": "near k = (0.06, 0.42, 1)", "least_direct_gap_eV": 3.61, "least_direct_gap_at": "near k = (0.06, 0.53, 0)", "sizes_of_the_largest_moments_within_atomic_spheres_μB": {"V": 0.71}}, "structure": {"cell": {"a": 11.125, "b": 3.639, "c": 10.029}, "sites": [["Mg", "2a", 0, 0, 0], ["Zn", "2b", 0.5, 0, 0.2128], ["V", "4c", 0.1513, 0, 0.3089], ["V", "4c", 0.3466, 0, 0.9071], ["O", "2a", 0, 0, 0.4112], ["O", "2b", 0.5, 0, 0.8049], ["O", "4c", 0.1221, 0, 0.1503], ["O", "4c", 0.1723, 0, 0.8748], ["O", "4c", 0.3243, 0, 0.3437], ["O", "4c", 0.3781, 0, 0.0654]], "relaxed_in": "r²SCAN+U (U = 1 eV on V)", "starting_structure": "a calculated one from the Materials Project"}, "ground_state": {"method": "r²SCAN+U", "program": "dft", "energy_above_hull_meV_per_atom": 25, "band_gap_eV": 1.96, "magnetic_order": "antiferromagnetic"}, "notes_on_the_results": {"notes": ["At their nearest, the two edges' k-points lie 0.16 Å⁻¹ apart.", "The remaining notes are on the crystal's structure and ground state.", "Learned potentials relaxed some other structures of this formula and put them higher, and DFT didn't calculate them, so one may still be lower."]}, "run_times": {"this_property": ["HSE06 single point with band energies (16 atoms, 48 k-points, bands at 4 k-points, spin-polarised): 2.1 min on 16 vCPUs (AMD EPYC)."]}}